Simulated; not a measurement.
{"formula": "Ti2CrNiIr2Al2", "space_group": "P-4m2", "property": "plasma frequency and Fermi velocity", "method": {"name": "r²SCAN", "program": "The DFT code and BoltzTraP2 26.3.1", "known_error": "In our tests on 28 metals, its plasma frequencies missed the measured ones by 13% in the median and were mostly too high, most of all in the magnets Fe and FeSn, at 1.7 and 2.6 times the measured."}, "notes": ["BoltzTraP2 interpolated the bands from 180 irreducible k-points. The sums over the Fermi surface are at 300 K, without spin–orbit coupling. The plasma frequency is Drude's, unscreened. All electrons are taken to have one mean free path λ, which isn't calculated. Correlations that make electrons heavier are left out.", "These are the figures of the magnetic order that is given, and can change much with that order.", "The remaining notes are on the crystal's structure and ground state.", "r²SCAN can give a metal moments that are too large, or that the real one lacks, and can choose the wrong order."], "structure": {"cell": {"a": 4.263, "c": 6.046}, "sites": [["Ti", "2g", 0, 0.5, 0.251], ["Cr", "1a", 0, 0, 0], ["Ni", "1c", 0.5, 0.5, 0.5], ["Ir", "1b", 0.5, 0.5, 0], ["Ir", "1d", 0, 0, 0.5], ["Al", "2g", 0, 0.5, 0.7436]], "relaxed_in": "r²SCAN", "starting_structure": "a calculated one from the Open Quantum Materials Database"}, "values": {"plasma_frequency_eV": 2.69, "rms_fermi_velocity_1e5_m_per_s": 2.83, "resistivity_times_mean_free_path_1e-16_ohm_m2": 20.4, "lowest_plasma_frequency_eV": 2.61, "highest_plasma_frequency_eV": 2.84, "resistivity_times_mean_free_path_along_best_axis_1e-16_ohm_m2": 18.4, "resistivity_times_mean_free_path_along_worst_axis_1e-16_ohm_m2": 21.5, "spin_polarisation_of_current_percent": 8}, "ground_state": {"method": "r²SCAN", "program": "dft", "energy_above_hull_meV_per_atom": 0, "magnetic_order": "ferrimagnetic"}, "notes_on_the_results": {"notes": ["The plasma frequency is 2.61 eV in the ab plane and 2.84 along c, with a root mean square of 2.69.", "The resistivity times λ is 21.5 × 10⁻¹⁶ Ω m² in the ab plane and 18.4 along c, with a harmonic mean of 20.4.", "The mean plasma frequency is 1.97 eV for the majority spin and 1.82 eV for the minority spin, which add in squares. In these sums the two spins have 0.25 and 0.23 states per eV and atom, with root-mean-square velocities of 2.87 and 2.77 × 10⁵ m/s. With one relaxation time, the current's spin polarisation is 8%, in favour of the majority spin."]}, "run_times": {"this_property": ["r²SCAN single point with band energies, 3 runs (8 atoms, 768 k-points, spin-polarised): from 19 s (bands at 75 k-points) to 26 s (bands at 320 k-points) on 16 vCPUs (AMD EPYC), summing to 64 s.", "BoltzTraP2, band interpolation and Boltzmann transport, 2 runs (8 atoms): 4 s (10 bands, 75 irreducible k-points) and 5 s (11 bands, 180 irreducible k-points) on 4 vCPUs (AMD EPYC).", "Together these used 18 vCPU-minutes."]}}